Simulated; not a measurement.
{"formula": "Li2AgAl2", "space_group": "R-3m", "property": "orbital make-up of the electronic states", "method": {"name": "r²SCAN, with Löwdin's projections of the states", "program": "our DFT code", "known_error": "In our tests on 61 crystals, our DFT code and VASP agreed within 0.05 eV on a centre and 1 point on a share nine times in ten, but another choice of orbitals often changes a share by 10 to 60% of itself, and typically moves a centre by 0.1 eV, or by 0.3 for an early metal's d and 0.7 for a metal's p."}, "notes": ["Our DFT code projects the states on free atoms' orbitals, made orthogonal by Löwdin's method, and our own script averages over energy, so counts and shares are approximate.", "A shell's centre is the mean energy of the middle 80% of its filled states, over all its element's atoms, and its marks are the means around their 10% and 90% points. Its count includes its share of the bonds, so a formally empty shell has one too.", "Energies are from the Fermi level, and states are counted down to −12 eV, or −17 for Al 3p. A shell may have gaps between its marks, so its centre is a mean and needn't be a level. Weight in a distant band can pull a mark far out, and the centre too.", "Densities of states are of both spins, and are converged to about 5%, except beside narrow peaks and in dips. Those at the Fermi level are averaged over about 0.1 eV, so beside a steep edge they take in its tail.", "The rest of the states lies in shells that aren't named, such as most elements' outer s, or in no orbital, as between the atoms. Most metals' empty p shells aren't projected on, so their neighbours' counts and shares take in part of that weight."], "structure": {"cell": {"a": 4.389, "c": 13.662}, "sites": [["Li", "6c", 0, 0, 0.1961], ["Ag", "3a", 0, 0, 0], ["Al", "6c", 0, 0, 0.3966]], "relaxed_in": "r²SCAN", "starting_structure": "a calculated one from the Alexandria database"}, "values": {"filled_shells": {"Ag 4d": {"electrons_per_atom": 9.7, "centre_eV": -6.06, "lower_mark_eV": -6.8, "upper_mark_eV": -5.2}, "Al 3p": {"electrons_per_atom": 2.7, "centre_eV": -3.07, "lower_mark_eV": -6.8, "upper_mark_eV": -0.7}}, "states_at_the_fermi_level_per_eV_per_atom": 0.17, "mean_states_per_eV_per_atom_in_ranges_from_the_fermi_level": {"−1.5 to 0 eV": 0.25, "−0.3 to 0 eV": 0.19, "0 to 0.3 eV": 0.16, "0 to 1.5 eV": 0.18}, "shares_at_the_fermi_level_percent": {"Al 3p": 65, "Ag 4d": 3, "the rest": 31}, "states_at_the_fermi_level_per_eV_per_atom_of_its_element": {"Ag 4d": 0.029, "Al 3p": 0.28}}, "ground_state": {"method": "r²SCAN", "program": "our DFT code", "energy_above_hull_meV_per_atom": 0, "magnetic_order": "none"}, "notes_on_the_results": {"notes": ["Within 1.5 eV of the Fermi level the density of states, per eV and atom and averaged over about 0.1 eV, is highest (0.34) at the upper end of that range. Within 1.5 eV of the Fermi level it is lowest (0.11) at +0.80 eV."]}, "run_times": {"this_property": ["Our DFT code, r²SCAN single point with density of states (5 atoms, 10×10×10 k-mesh, 18×18×18 k-mesh for the density of states): 15 s on 16 vCPUs (Intel Xeon)."]}}